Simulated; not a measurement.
{"formula": "K2GaSb2", "space_group": "Pnma", "property": "orbital make-up of the electronic states", "method": {"name": "r²SCAN+rVV10, with Löwdin's projections of the states", "program": "our DFT code", "known_error": "In our tests on 61 crystals, our DFT code and VASP agreed within 0.05 eV on a centre and 1 point on a share nine times in ten, but another choice of orbitals often changes a share by 10 to 60% of itself, and typically moves a centre by 0.1 eV, or by 0.3 for an early metal's d and 0.7 for a metal's p."}, "notes": ["Our DFT code projects the states on free atoms' orbitals, made orthogonal by Löwdin's method, and our own script averages over energy, so counts and shares are approximate.", "A shell's centre is the mean energy of the middle 80% of its filled states, over all its element's atoms, and its marks are the means around their 10% and 90% points. Its count includes its share of the bonds, so a formally empty shell has one too.", "Energies are from the valence-band top, and states are counted down to −17 eV. A shell may have gaps between its marks, so its centre is a mean and needn't be a level. Weight in a distant band can pull a mark far out, and the centre too.", "The shares of the highest filled and the lowest empty state are means over any states that are degenerate with them. Those within 0.3 eV can differ, since a flatter band nearby can outweigh that state.", "The rest of the states lies in shells that aren't named, such as most elements' outer s, or in no orbital, as between the atoms. Most metals' empty p shells aren't projected on, so their neighbours' counts and shares take in part of that weight.", "These states are calculated without spin–orbit coupling, which would split Sb 5p.", "The remaining notes are on the crystal's structure and ground state.", "The gap in r²SCAN+rVV10 is typically 20 to 30% too narrow, by our tests."], "structure": {"cell": {"a": 15.055, "b": 10.28, "c": 9.085}, "sites": [["K", "8d", 0.0159, 0.0275, 0.2269], ["K", "8d", 0.2338, 0.5299, 0.5906], ["Ga", "4c", 0.0941, 0.25, 0.5843], ["Ga", "4c", 0.3209, 0.25, 0.7766], ["Sb", "4c", 0.1517, 0.25, 0.8501], ["Sb", "4c", 0.2016, 0.25, 0.3646], ["Sb", "4c", 0.3714, 0.25, 0.504], ["Sb", "4c", 0.4309, 0.25, 0.9984]], "relaxed_in": "r²SCAN+rVV10", "starting_structure": "a calculated one from the Materials Project"}, "values": {"filled_shells": {"K 3p": {"electrons_per_atom": 6.0, "centre_eV": -14.43, "lower_mark_eV": -14.7, "upper_mark_eV": -14.2}, "Ga 4s": {"electrons_per_atom": 1.2, "centre_eV": -6.33, "lower_mark_eV": -9.9, "upper_mark_eV": -3.8}, "Ga 4p": {"electrons_per_atom": 2.1, "centre_eV": null, "lower_mark_eV": null, "upper_mark_eV": -0.7}, "Sb 5s": {"electrons_per_atom": 1.6, "centre_eV": -8.4, "lower_mark_eV": -10.0, "upper_mark_eV": -4.1}, "Sb 5p": {"electrons_per_atom": 3.8, "centre_eV": -1.54, "lower_mark_eV": -4.4, "upper_mark_eV": -0.4}}, "shares_within_0.3_eV_of_the_valence_band_top_percent": {"Sb 5p": 87, "Ga 4p": 7, "the rest": 7}, "shares_within_0.3_eV_of_the_conduction_band_bottom_percent": {"Ga 4p": 64, "Sb 5p": 19, "the rest": 16}, "shares_of_the_highest_filled_state_percent": {"Sb 5p": 92, "Ga 4p": 3, "the rest": 5}, "shares_of_the_lowest_empty_state_percent": {"Ga 4p": 70, "Sb 5p": 13, "the rest": 17}}, "ground_state": {"method": "r²SCAN+rVV10", "program": "our DFT code", "energy_above_hull_meV_per_atom": 0, "magnetic_order": "none"}, "notes_on_the_results": {"notes": ["Part of Ga 4p lies far down, among the s bands, which pull its lower mark down to −9.0 eV, and can pull its centre too, which comes out at −3.09 eV, so neither is given as a value.", "The highest energy at which K 3p holds most of the states is −14.15 eV, and the next band begins 3.90 eV above that."]}, "run_times": {"this_property": ["Our DFT code, r²SCAN+rVV10 single point with density of states (40 atoms, 3×3×3 k-mesh, 144-point k-mesh for the density of states): 5.5 min on 16 vCPUs (AMD EPYC)."]}}